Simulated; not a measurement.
{"formula": "Ag2ZnSiSe4", "space_group": "I-4", "property": "point defect", "of": {"defect": "Ag on Zn's site"}, "method": {"name": "DD-RSH-CAM supercell at one k-point, with the atoms held where r²SCAN left them after a search in PBEsol, and corrected for its size", "program": "VASP 6.6.1, with our DFT code for the band gap and the permittivities, and pydefect 0.10.1 for the correction", "known_error": "This sort of defect wasn't checked systematically, but donors' levels deeper than 0.1 eV were 0.4 eV from measured ones on average, and anion vacancies' 0.2 eV."}, "notes": ["Charges from +3 to −3 were calculated, in a supercell of 48 atoms whose images lie 10.9 Å apart. There, at one mean-value k-point, away from Γ, VASP relaxed 21 defect structures with PBEsol, and then, with r²SCAN, the best at each charge that the defect held. A relaxation stops, often at its first step in the second functional, once it is predicted to gain under 4 meV more in the first or 8 meV in the second, and that gain is counted. One that runs out of steps may have up to 50 meV left. The size correction (after Kumagai and Oba) uses a static permittivity of 9.5 to 10.0 by axis.", "The remaining notes are on the crystal's structure and ground state.", "r²SCAN puts Cu's and Ag's filled d levels too high, so such a compound's gap is typically 0.6 to 1.1 eV too narrow, and can close."], "caution": "Some of these results are doubtful; see the notes after them.", "values": {"stable_charges": null, "transition_levels": null}, "structure": {"cell": {"a": 5.981, "c": 10.79}, "sites": [["Ag", "2a", 0, 0, 0], ["Ag", "2c", 0, 0.5, 0.25], ["Zn", "2b", 0, 0, 0.5], ["Si", "2d", 0, 0.5, 0.75], ["Se", "8g", 0.2096, 0.2645, 0.6295]], "relaxed_in": "r²SCAN", "starting_structure": "a calculated one, made by putting other elements into a structure from the Materials Project or the Crystallography Open Database and relaxing it with the learned potential PET-OMat"}, "ground_state": {"method": "r²SCAN", "program": "our DFT code", "energy_above_hull_meV_per_atom": 6, "magnetic_order": "none"}, "notes_on_the_results": {"notes": ["VASP then ran DD-RSH-CAM on six of the defect's structures and on the perfect cell, with the atoms held. Those are the states that were stable in r²SCAN or might become so, and the hybrid hasn't tested any other charge. The valence-band top is the perfect cell's highest level, moved by r²SCAN's step from its k-point to the true top, and the gap of 2.5 eV is DD-RSH-CAM's by our DFT code. DD-RSH-CAM's share of exact exchange falls from 100% at short range to 14% at long range, which is the inverse of the crystal's electronic permittivity, and is half way between at 0.4 Å.", "Its levels in DD-RSH-CAM aren't settled, since at a charge of +1 a carrier has a wide orbital, which in so small a cell gains up to 0.2 eV too much by exchange with itself.", "Counting from the valence-band top, the study from r²SCAN's energies, in HSE06's gap of 2.0 eV, has (0/−1) at 0.34 eV. That puts (0/−1) 1.63 eV below HSE06's conduction-band bottom.", "These further numbers aren't settled. By DD-RSH-CAM's own states, at +3, +2, +1, 0 and −1, (+1/0) lies 0.22 eV above the valence-band top, and (0/−1) lies 0.66 eV above the valence-band top. The energy of so spread a hole depends on the cell. At its one k-point, the perfect crystal's highest filled level lies 0.03 eV below the valence-band top, and the hole gains up to 0.25 eV by exchange with itself."]}, "run_times": {"this_property": ["Our DFT code, r²SCAN DFPT permittivity and Born charges with their ground state (8 atoms, 128 k-points, further k-points of its own for the field's response): 39 s on 16 vCPUs (AMD EPYC).", "Our DFT code, RPA@r²SCAN dielectric matrix at one q-point with its ground state (8 atoms, 4 k-points, 805 empty bands, 150 eV screening cutoff): 13 s on 16 vCPUs (AMD EPYC).", "Our DFT code, DD-RSH-CAM single point (8 atoms, 75 k-points): 44 s on 16 vCPUs (AMD EPYC).", "Our DFT code, DD-RSH-CAM's screened stand-in single point with band energies (8 atoms, 75 k-points, bands at 2 k-points): 2.0 min on 16 vCPUs (AMD EPYC).", "Our DFT code, r²SCAN single point (8 atoms, 4×4×4 k-mesh): 10 s on 4 vCPUs (AMD EPYC).", "Our DFT code, HSE06 single point with band energies (8 atoms, 75 k-points, bands at 2 k-points): 57 s on 16 vCPUs (AMD EPYC).", "Our DFT code, r²SCAN single point with band energies (8 atoms, 5×5×5 k-mesh, bands at 4 k-points): 11 s on 4 vCPUs (AMD EPYC).", "Our DFT code, r²SCAN DFPT Γ-point phonons, permittivity and Born charges with their ground state (8 atoms, 128 k-points, further k-points of its own for the field's response): 70 s on 16 vCPUs (AMD EPYC).", "pydefect, finite-size charge corrections, 30 runs: 1 to 3 s each on 4 vCPUs (AMD EPYC), summing to 60 s.", "Its runs, timed or not, include those on the perfect crystal, and the semilocal search for the defect's structures."]}}